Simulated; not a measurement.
{"formula": "RbH2PO2", "space_group": "Pnma", "property": "surface energy and band edges", "of": {"face": "(1 0 0)", "termination": "H, with RbPO2 at 1.13 Å beneath it as cut"}, "method": {"name": "r²SCAN on a slab, with HSE06 for the band edges that are marked so", "program": "dft", "known_error": "In our tests on ten faces, ionisation energies were on average 0.4 eV off in HSE06 and 0.8 in r²SCAN, and up to 1.1 and 1.7 too low (MgO), and seven faces' affinities 0.3 and 0.4 eV off on average, and up to 0.9 and 1.2; the surface energy is untested."}, "notes": ["The cut isn't flat, but goes round some atoms.", "The cut breaks 8.2 Rb–H (3.14 to 3.24 Å) and 8.2 Rb–O (2.86 Å) bonds per nm², for the two new faces together.", "The slab is bare and stoichiometric. A learned potential (PET-OMat) chose its cut and starting positions, from which r²SCAN relaxed it, with its middle held. A reconstruction may have been missed.", "The remaining notes are on the crystal's structure and ground state.", "The gap in r²SCAN is typically 20 to 30% too narrow, by our tests."], "values": {"surface_energy_J_per_m2": 0.21, "ionisation_energy_eV": 6.12, "electron_affinity_eV": 0.34, "ionisation_energy_hse06_eV": 6.82, "electron_affinity_hse06_eV": 0.03, "tensile_surface_stress_averaged_over_directions_N_per_m": 0.0, "outer_atoms_move_out_from_slab_middle_A": {"H": -0.04}}, "structure": {"cell": {"a": 7.887, "b": 6.444, "c": 7.528}, "sites": [["Rb", "4c", 0.1293, 0.25, 0.1394], ["H", "4c", -0.0177, 0.25, 0.5547], ["H", "4c", 0.2613, 0.25, 0.5509], ["P", "4c", 0.1232, 0.25, 0.6725], ["O", "8d", 0.1251, 0.0492, 0.7746]], "relaxed_in": "r²SCAN", "starting_structure": "a measured one from the Crystallography Open Database", "slab": {"atoms": 72, "thickness_A": 23.7, "surface_cell": {"a": 6.44, "b": 7.53, "gamma": 90.0}}}, "ground_state": {"method": "r²SCAN", "program": "dft", "energy_above_hull_meV_per_atom": 37, "magnetic_order": "none"}, "notes_on_the_results": {"notes": ["Another cut of this face gives 0.2 J/m²."]}, "run_times": {"this_property": ["The learned potential PET-OMat, first guess at the structure, which DFT may not use (24 atoms): 10 s on 4 vCPUs (AMD EPYC).", "The learned potential PET-OMat, screening and relaxations of candidate slabs, 3 runs (at most 128 atoms): from 3.3 min (1 face) to 13 min (13 faces) on 16 vCPUs (AMD EPYC), summing to 20 min.", "r²SCAN relaxation in a fixed cell, 8 runs (cell with vacuum): from 13 s (48 atoms, 9 k-points, 7 steps) to 69 s (144 atoms, 6 k-points, 4 steps) on 16 vCPUs (AMD EPYC), summing to 4.4 min.", "r²SCAN single point, 9 runs (cell with vacuum): from 12 s (48 atoms, 12 k-points) to 62 s (96 atoms, 6 k-points) on 16 vCPUs (AMD EPYC), summing to 3.9 min.", "r²SCAN single point, 6 runs: from 8 s (24 atoms, 48 k-points) to 43 s (48 atoms, 4 k-points, cell with vacuum) on 4 vCPUs (AMD EPYC), summing to 2.5 min.", "r²SCAN single point with band energies, 4 runs (cell with vacuum): from 23 s (72 atoms, 12 k-points, bands at 16 k-points) to 2.1 min (144 atoms, 6 k-points, bands at 14 k-points) on 16 vCPUs (AMD EPYC), summing to 4.3 min.", "r²SCAN single point with band energies, 2 runs (24 atoms, bands at 1 k-point): 10 s (3×3×3 k-mesh) and 13 s (24 k-points) on 4 vCPUs (AMD EPYC).", "HSE06 single point with band energies (24 atoms, 3×3×3 k-mesh, bands at 5 k-points): 18 s on 16 vCPUs (AMD EPYC).", "HSE06 single point, 4 runs (cell with vacuum): from 25 s (48 atoms, 4 k-points) to 71 s (96 atoms, 2 k-points) on 16 vCPUs (AMD EPYC), summing to 2.5 min.", "Together these used 9.6 vCPU-hours.", "These runs were for 4 cuts of its faces together."]}}